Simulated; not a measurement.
{"material": "amorphous Sc₀.₇Al₀.₃O₁.₂₉N₀.₁₄ on GaN", "family": "amorphous insulators on GaN and silicon carbide", "design": {"channel": "GaN", "host": "Sc", "guest": "Al", "share": 0.3, "nitrogen": 0.1}, "what": "one cell of amorphous Sc₀.₇Al₀.₃O₁.₂₉N₀.₁₄", "formula": "Al14Sc33N7O60", "method": "Quenched from the melt with the learned potential PET-MAD, which also gave the vibrations, and relaxed with its cell in r²SCAN (our DFT code). The gap with vibrations is from one snapshot, so its difference from the gap at rest is noisy. A gap is at Γ. It passes over one filled level for every 20 anions, and up to as many empty ones that are spread over fewer than ten atoms. The optical permittivity is from r²SCAN in VASP.", "check_against_measurements": {"summary": "Barriers for holes were compared with 18 photoemission values from three groups, mostly of simple oxides on GaN. A change of insulator within one group's values was 0.63 eV off, against 1.03 eV for predicting no change, but among the metal oxides alone it was hardly better than predicting no change. Barriers for electrons failed the same check (1.6 eV off, no better than no change), and oxynitrides, the interface's own dipole and the other properties are unchecked.", "properties": {"barrier for holes": {"bar": "missed, with an error in a change of 0.63 eV, where 0.5 was allowed and predicting no change gives 1.03", "least_change_taken_as_resolved": "0.65 eV"}}, "failed": {"barrier for electrons": "an error in a change of 1.63 eV, against a bar of 0.50 and 1.60 for predicting no change"}}, "known_limit": "Against 12 measured cases on GaN and SiC, ten of this method's conduction edges were within about 0.8 eV, as often high as low. MgO's was about 3 eV too low, and that of an oxide of Al and Ti 1.5 eV too high. So a change in the barrier for electrons between insulators was no better than predicting none.", "caveats": ["By our own rule, a cell is partly crystallised if its cations' strongest Bragg peak is over half a perfect crystal's. Glassy ones have 0.15 to 0.4 of it, and some lie between.", "The hybrid's gaps of these glasses can miss those of real films by about 2 eV either way. Silica's is 9.9 eV against a measured 8.9 (Afanas'ev and Stesmans, 2000), and MgO's barriers on GaN are 2.3 eV for holes and 0.1 for electrons, against a measured 1.2 and 2.8 (Supardan and colleagues, 2019)."], "quench_ps": 13.8, "partly_crystallised": false, "gap_ev": {"r2scan": 3.416, "hse06": 4.457, "dielectric_dependent_pbe0": 5.241, "dielectric_dependent_pbe0_with_vibrations": 5.066}, "cations": {"Al": {"anions_around": 4.214, "median_bond_angstrom": 1.804}, "Sc": {"anions_around": 5.788, "median_bond_angstrom": 2.131}}, "largest_force_left_ev_angstrom": 0.037, "structure_from_learned_potential": {"lattice_angstrom": [[11.351, 0.0, 0.0], [0.0, 11.351, 0.0], [0.0, 0.0, 11.351]], "sites_fractional": [["O", 0.8493, 0.9619, 0.4397], ["O", 0.1334, 0.2302, 0.7027], ["O", 0.9017, 0.4998, 0.1346], ["O", 0.5067, 0.4253, 0.5351], ["Sc", 0.5294, 0.0106, 0.9986], ["Sc", 0.1412, 0.844, 0.5574], ["Al", 0.2799, 0.2641, 0.7423], ["Sc", 0.4219, 0.1178, 0.3009], ["O", 0.3619, 0.0059, 0.9605], ["Sc", 0.8799, 0.8979, 0.6097], ["N", 0.8057, 0.7046, 0.3457], ["Sc", 0.7459, 0.2103, 0.6504], ["Sc", 0.6722, 0.3018, 0.3976], ["N", 0.1557, 0.9914, 0.8349], ["O", 0.9593, 0.3066, 0.9395], ["Sc", 0.7443, 0.8278, 0.0243], ["Al", 0.6517, 0.5319, 0.9442], ["O", 0.0187, 0.7489, 0.9923], ["O", 0.487, 0.5762, 0.9683], ["Al", 0.1219, 0.1991, 0.2916], ["O", 0.701, 0.9416, 0.2854], ["Al", 0.8491, 0.8637, 0.3053], ["O", 0.6134, 0.6112, 0.7963], ["Sc", 0.6661, 0.9952, 0.4778], ["O", 0.7868, 0.1766, 0.8187], ["O", 0.3482, 0.1311, 0.6752], ["Sc", 0.2786, 0.6627, 0.2833], ["Sc", 0.6986, 0.0951, 0.1842], ["O", 0.2104, 0.746, 0.427], ["O", 0.7428, 0.3686, 0.5608], ["O", 0.8985, 0.7663, 0.7375], ["N", 0.1005, 0.2385, 0.4494], ["O", 0.4456, 0.601, 0.2232], ["Sc", 0.5232, 0.5517, 0.3914], ["O", 0.3061, 0.3497, 0.6154], ["O", 0.5663, 0.2324, 0.2613], ["N", 0.7371, 0.421, 0.8635], ["O", 0.8242, 0.5584, 0.6733], ["O", 0.7184, 0.0154, 0.0196], ["Sc", 0.8093, 0.5166, 0.4822], ["Sc", 0.9132, 0.4293, 0.802], ["Sc", 0.7315, 0.0109, 0.8226], ["O", 0.8703, 0.8412, 0.1452], ["Sc", 0.0132, 0.6663, 0.3619], ["O", 0.5814, 0.2868, 0.7226], ["O", 0.9509, 0.4905, 0.3805], ["O", 0.2513, 0.1181, 0.246], ["O", 0.6232, 0.4582, 0.0957], ["Sc", 0.0479, 0.5735, 0.0418], ["O", 0.0323, 0.0712, 0.3009], ["Sc", 0.2018, 0.0373, 0.0067], ["Sc", 0.036, 0.8407, 0.8468], ["Sc", 0.6454, 0.4626, 0.6867], ["O", 0.347, 0.593, 0.6688], ["O", 0.824, 0.2205, 0.3623], ["O", 0.0454, 0.2934, 0.1926], ["O", 0.1283, 0.9229, 0.1148], ["Sc", 0.7785, 0.2751, 0.9608], ["Al", 0.0305, 0.8023, 0.1412], ["O", 0.173, 0.4342, 0.023], ["Sc", 0.2369, 0.1426, 0.5244], ["Sc", 0.0222, 0.0923, 0.7511], ["O", 0.5832, 0.2213, 0.9947], ["Al", 0.0754, 0.3106, 0.0405], ["O", 0.4151, 0.3672, 0.1081], ["O", 0.3217, 0.8528, 0.6247], ["O", 0.7168, 0.653, 0.0269], ["Sc", 0.5227, 0.7346, 0.9052], ["O", 0.2353, 0.9787, 0.4543], ["N", 0.37, 0.2945, 0.8667], ["O", 0.5205, 0.0346, 0.1719], ["Sc", 0.9474, 0.1172, 0.4482], ["Al", 0.3025, 0.7259, 0.7188], ["O", 0.0028, 0.5583, 0.8584], ["O", 0.0329, 0.9923, 0.5964], ["Al", 0.5794, 0.3094, 0.1245], ["O", 0.5452, 0.0657, 0.826], ["N", 0.6959, 0.4685, 0.3312], ["O", 0.9952, 0.7363, 0.5335], ["O", 0.6186, 0.1668, 0.5112], ["Sc", 0.3746, 0.8536, 0.4514], ["Al", 0.0499, 0.3079, 0.5872], ["Sc", 0.4698, 0.2518, 0.5807], ["Al", 0.3002, 0.333, 0.0029], ["Al", 0.4723, 0.513, 0.1047], ["Al", 0.3563, 0.4857, 0.5635], ["O", 0.7589, 0.2613, 0.1393], ["O", 0.3449, 0.5453, 0.4201], ["O", 0.6521, 0.6049, 0.5393], ["Sc", 0.8958, 0.366, 0.2587], ["Al", 0.514, 0.2238, 0.8514], ["O", 0.7051, 0.8276, 0.5664], ["O", 0.3759, 0.2047, 0.4406], ["Sc", 0.7584, 0.5813, 0.1952], ["O", 0.9248, 0.2113, 0.616], ["N", 0.1132, 0.6591, 0.1984], ["O", 0.9107, 0.9696, 0.8149], ["O", 0.4944, 0.9774, 0.4047], ["O", 0.0119, 0.8417, 0.3063], ["Al", 0.6829, 0.7287, 0.4487], ["Sc", 0.0034, 0.6251, 0.6831], ["O", 0.5582, 0.8343, 0.0588], ["O", 0.1929, 0.2131, 0.02], ["O", 0.3805, 0.7967, 0.833], ["Sc", 0.5237, 0.8628, 0.2385], ["O", 0.7503, 0.0287, 0.6414], ["O", 0.678, 0.8337, 0.8485], ["Sc", 0.1646, 0.9493, 0.287], ["Sc", 0.3368, 0.9766, 0.7849], ["Sc", 0.7299, 0.7102, 0.7109], ["O", 0.1439, 0.7431, 0.7241], ["O", 0.0205, 0.447, 0.6423], ["O", 0.3462, 0.8418, 0.2675], ["O", 0.5387, 0.7451, 0.3895]]}, "structure_after_r2scan": {"lattice_angstrom": [[10.978, 0.124, -0.127], [0.124, 11.534, -0.044], [-0.127, -0.044, 11.403]], "sites_fractional": [["O", 0.8463, 0.9586, 0.4513], ["O", 0.1196, 0.2398, 0.7085], ["O", 0.9028, 0.5152, 0.1481], ["O", 0.5108, 0.4177, 0.5234], ["Sc", 0.5339, 0.0231, 0.0106], ["Sc", 0.1112, 0.8192, 0.5146], ["Al", 0.2708, 0.2767, 0.7406], ["Sc", 0.421, 0.1256, 0.3051], ["O", 0.3639, 0.0028, 0.9684], ["Sc", 0.8699, 0.9147, 0.6263], ["N", 0.8014, 0.7063, 0.3363], ["Sc", 0.7365, 0.2097, 0.6562], ["Sc", 0.6613, 0.3108, 0.4089], ["N", 0.1563, 0.9995, 0.8365], ["O", 0.9532, 0.3223, 0.9498], ["Sc", 0.7536, 0.8333, 0.0316], ["Al", 0.6491, 0.5368, 0.9401], ["O", 0.0148, 0.7482, 0.9729], ["O", 0.4811, 0.5831, 0.966], ["Al", 0.1142, 0.1906, 0.2933], ["O", 0.7099, 0.9446, 0.2845], ["Al", 0.8582, 0.8621, 0.313], ["O", 0.6137, 0.6193, 0.7977], ["Sc", 0.6596, 0.9966, 0.4812], ["O", 0.8043, 0.1747, 0.8209], ["O", 0.3411, 0.1413, 0.6806], ["Sc", 0.287, 0.6663, 0.2833], ["Sc", 0.7092, 0.106, 0.2038], ["O", 0.2449, 0.7351, 0.4416], ["O", 0.7471, 0.3693, 0.5724], ["O", 0.9158, 0.7676, 0.7159], ["N", 0.0961, 0.2215, 0.4518], ["O", 0.4592, 0.6065, 0.2193], ["Sc", 0.5304, 0.5518, 0.388], ["O", 0.3031, 0.3667, 0.6204], ["O", 0.5622, 0.2408, 0.2639], ["N", 0.7309, 0.4222, 0.8576], ["O", 0.8272, 0.5622, 0.6902], ["O", 0.728, 0.0182, 0.0243], ["Sc", 0.8369, 0.5077, 0.5089], ["Sc", 0.9126, 0.4287, 0.7993], ["Sc", 0.7297, 0.0146, 0.8342], ["O", 0.8889, 0.8402, 0.1556], ["Sc", 0.9912, 0.6377, 0.3336], ["O", 0.5736, 0.2862, 0.7246], ["O", 0.9505, 0.4701, 0.3793], ["O", 0.2469, 0.1119, 0.2424], ["O", 0.6264, 0.4606, 0.0876], ["Sc", 0.0442, 0.5713, 0.035], ["O", 0.0207, 0.0655, 0.2925], ["Sc", 0.2008, 0.0425, 0.0099], ["Sc", 0.0512, 0.8437, 0.8308], ["Sc", 0.6388, 0.4681, 0.6867], ["O", 0.372, 0.6084, 0.6463], ["O", 0.8066, 0.2085, 0.3525], ["O", 0.0363, 0.2894, 0.1988], ["O", 0.1284, 0.9206, 0.1077], ["Sc", 0.7735, 0.2792, 0.9576], ["Al", 0.041, 0.7973, 0.1175], ["O", 0.1691, 0.4347, 0.0367], ["Sc", 0.223, 0.1109, 0.5366], ["Sc", 0.0162, 0.0963, 0.7537], ["O", 0.5796, 0.2256, 0.9947], ["Al", 0.0716, 0.3135, 0.0525], ["O", 0.4161, 0.374, 0.1097], ["O", 0.3547, 0.8731, 0.6312], ["O", 0.7139, 0.6587, 0.0241], ["Sc", 0.526, 0.7413, 0.9142], ["O", 0.2257, 0.9622, 0.4493], ["N", 0.3602, 0.3009, 0.8687], ["O", 0.5256, 0.0434, 0.1807], ["Sc", 0.9398, 0.1104, 0.4435], ["Al", 0.3194, 0.7389, 0.7023], ["O", 0.0209, 0.5479, 0.852], ["O", 0.0375, 0.9891, 0.6005], ["Al", 0.5825, 0.3146, 0.1266], ["O", 0.5394, 0.0697, 0.8325], ["N", 0.6955, 0.4619, 0.325], ["O", 0.0043, 0.6669, 0.5118], ["O", 0.6123, 0.1696, 0.5119], ["Sc", 0.3802, 0.8525, 0.4588], ["Al", 0.0393, 0.2985, 0.5809], ["Sc", 0.4561, 0.2523, 0.5794], ["Al", 0.2972, 0.3354, 0.0066], ["Al", 0.4706, 0.5169, 0.0993], ["Al", 0.358, 0.4906, 0.5529], ["O", 0.7555, 0.2672, 0.1356], ["O", 0.3467, 0.5329, 0.4043], ["O", 0.6641, 0.6007, 0.5369], ["Sc", 0.8772, 0.3653, 0.2565], ["Al", 0.5053, 0.2272, 0.8522], ["O", 0.7059, 0.8258, 0.5687], ["O", 0.3575, 0.1864, 0.4513], ["Sc", 0.7434, 0.585, 0.1935], ["O", 0.9151, 0.1993, 0.6069], ["N", 0.1155, 0.6657, 0.1886], ["O", 0.9097, 0.9653, 0.8058], ["O", 0.4943, 0.9796, 0.3997], ["O", 0.0249, 0.8362, 0.3492], ["Al", 0.6883, 0.726, 0.452], ["Sc", 0.0191, 0.6185, 0.6822], ["O", 0.5651, 0.8452, 0.0641], ["O", 0.1918, 0.2166, 0.0256], ["O", 0.3791, 0.7987, 0.8353], ["Sc", 0.525, 0.8704, 0.2424], ["O", 0.7295, 0.0297, 0.6515], ["O", 0.6909, 0.8366, 0.8536], ["Sc", 0.1657, 0.9472, 0.28], ["Sc", 0.3468, 0.9818, 0.7892], ["Sc", 0.7345, 0.714, 0.7149], ["O", 0.1547, 0.7465, 0.703], ["O", 0.9976, 0.4381, 0.6256], ["O", 0.3433, 0.8426, 0.265], ["O", 0.5394, 0.7465, 0.3913]]}, "run_times": ["r²SCAN and HSE06 on the channel's crystal in our DFT code (4 atoms): 11 s on 16 vCPUs (Intel Xeon).", "melt, quench and vibrations of the glass with PET-MAD, 6 runs (114 atoms): 1,691 to 1,789 s each on 4 vCPUs (AMD EPYC).", "r²SCAN relaxation of the glass in our DFT code, 6 runs (114 atoms): 129 to 417 s each on 16 vCPUs (AMD EPYC, Intel Xeon).", "levels of the glass in our DFT code, once with HSE06 and twice with dielectric-dependent PBE0, 6 runs (114 atoms): 328 to 854 s each on 16 vCPUs (Intel Xeon).", "melt and quench of the insulator on the channel with PET-MAD, 10 runs (298 atoms): 1,222 to 1,636 s each on 16 vCPUs (AMD EPYC).", "r²SCAN relaxation of the stack in our DFT code, 10 runs (388 atoms): 391 to 785 s each on 16 vCPUs (AMD EPYC, Intel Xeon)."]}